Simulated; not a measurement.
{"formula": "SiB3", "space_group": "Imma", "property": "point defect", "of": {"defect": "In on Si's site", "site": ["Si", "8h", 0, 0.1545, 0.0025]}, "method": {"name": "r²SCAN supercell at one k-point, searched from several starting structures in PBEsol, corrected for its size, and set against HSE06's band edges", "program": "VASP 6.6.1, with our DFT code for the band edges and the permittivity, and pydefect 0.10.1 for the correction", "known_error": "Twenty-four acceptors' levels were 0.26 eV from measured ones on average, and mostly too deep; formation energies were 0.5 eV off for Schottky and Frenkel pairs, nearly all in halides, and a like calculation of neutral oxygen vacancies was 0.8 eV off."}, "notes": ["Only the nearest neighbours are listed, so longer bonds may be left out.", "The remaining notes are on the crystal's structure and ground state.", "The gap in r²SCAN is typically 20 to 30% too narrow, by our tests."], "values": {"host_band_gap_eV": 2.18, "stable_charges": [1, 0, -1], "transition_levels": [{"charges": "+1/0", "above_valence_band_eV": 0.79, "below_conduction_band_eV": 1.39}, {"charges": "0/-1", "above_valence_band_eV": 1.49, "below_conduction_band_eV": 0.69}], "formation_energy_with_fermi_level_at_valence_band_top_eV": {"+1": 1.14, "0": 1.92, "-1": 3.41}, "formation_energy_with_fermi_level_in_mid_gap_eV": 1.92, "growth_for_these_energies": {"favours_the_defect": "most", "chemical_potentials_from_elements_at_0_K_eV": {"In": 0.0, "Si": -0.17}, "in_equilibrium_with": ["elemental B", "elemental In"]}, "unpaired_electrons": {"+1": 0, "0": 1, "-1": 0}, "capture_of_a_carrier": {"charge_before": -1, "captures": "hole", "zero_phonon_line_eV": 1.49, "relaxation_energy_eV": 0.19, "mean_phonon_energy_meV": 88, "huang_rhys_factor": 2.1, "classical_barrier_to_nonradiative_capture_eV": 2.28, "emission_peak_if_radiative_eV": 1.3, "emission_width_at_300_K_eV": 0.31}}, "structure": {"cell": {"a": 8.363, "b": 12.555, "c": 6.205}, "sites": [["Si", "8h", 0, 0.1545, 0.0025], ["Si", "8i", 0.2315, 0.25, 0.5637], ["B", "8h", 0, 0.0691, 0.7286], ["B", "8h", 0, 0.0744, 0.2764], ["B", "16j", 0.1107, 0.1126, 0.5027], ["B", "16j", 0.1749, 0.0016, 0.3447]], "relaxed_in": "r²SCAN", "starting_structure": "a calculated one from the Materials Project"}, "ground_state": {"method": "r²SCAN", "program": "our DFT code", "energy_above_hull_meV_per_atom": 0, "magnetic_order": "none"}, "notes_on_the_results": {"notes": ["Charges from +1 to −1 were calculated, in a supercell of 128 atoms whose images lie 10.4 Å apart. There, at one mean-value k-point, away from Γ, VASP relaxed seven defect structures with PBEsol, and then, with r²SCAN, the best at each charge that the defect held. A relaxation stops, often at its first step in the second functional, once it is predicted to gain under 4 meV more in the first or 8 meV in the second, and that gain is counted. One that runs out of steps may have up to 50 meV left. The size correction (after Kumagai and Oba) uses a static permittivity of 8.9 to 15.3 by axis. Of two sites it is on the one that is lowest at a charge of −1, by 0.19 eV in PBEsol. Its other charges were started only there, and on another site its levels may differ.", "Aligned by the mean electrostatic potential, HSE06's valence-band top lies 0.53 eV below r²SCAN's, and its conduction-band bottom 0.11 eV above r²SCAN's, whose gap is 1.54 eV with the supercell's settings. Unless it is said below, a deep level stays put while those edges move, so its depth changes by that edge's shift.", "At a charge of −1, it has 2 B at 2.07 to 2.11 Å and 1 Si at 2.52 Å, where Si had 2 B at 1.98 to 2.01 Å and 1 Si at 2.40 Å. At a charge of 0, with one unpaired electron and 63% of the atoms' spin on one In and two B, it has 2 B at 2.12 to 2.17 Å and 1 Si at 2.49 Å, where Si had 2 B at 1.98 to 2.01 Å and 1 Si at 2.40 Å. At a charge of +1, it has 2 B at 2.19 to 2.24 Å and 3 Si at 2.48 to 2.65 Å, where Si had 2 B at 1.98 to 2.01 Å and 3 Si at 2.40 to 2.58 Å.", "At a charge of −1 the defect can capture a hole from the valence-band top, which frees 1.49 eV. The atoms then move, by 0.9 amu^½ Å in mass-weighted distance, and give 0.19 eV to phonons, so the emission peaks at 1.30 eV. Of that relaxation, 0.02 eV is the correction for the cell's size, mostly for the ions' polarisation beyond it. The motion and its forces are only those within the cell. By the forces that set off that motion, the phonons' mean energy is 88 meV, and so the Huang–Rhys factor is 2.1. That makes the band 0.30 eV wide at half its height in the cold, and 0.31 eV at 300 K. The two states' parabolas cross 2.3 eV up, which is the classical barrier to capture without light. Any error in HSE06's gap passes into these energies. Stiff modes rule the phonons' mean energy, so the Huang–Rhys factor is a lower bound. In our tests in GaN, this method's emission peaks were 0.15 to 0.9 eV too low."]}, "run_times": {"this_property": ["Our DFT code, r²SCAN single point (32 atoms, 32 k-points): 9 s on 4 vCPUs (AMD EPYC).", "Our DFT code, HSE06 single point with band energies (32 atoms, 36 k-points, bands at 2 k-points): 71 s on 16 vCPUs (AMD EPYC).", "Our DFT code, r²SCAN single point with band energies (32 atoms, 75 k-points, bands at 4 k-points): 5 s on 16 vCPUs (AMD EPYC).", "Our DFT code, r²SCAN DFPT Γ-point phonons, permittivity and Born charges with their ground state (32 atoms, 72 k-points, further k-points of its own for the field's response): 85 s on 16 vCPUs (AMD EPYC).", "pydefect, finite-size charge corrections, 8 runs: 2 to 3 s each on 4 vCPUs, summing to 19 s.", "Its runs, timed or not, include those on the perfect crystal, and any on an element, but not those behind its hull of competing phases."]}}